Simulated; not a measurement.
{"formula": "Ce3Nd4SmN8", "space_group": "R-3m", "property": "Bader charges", "method": {"name": "r²SCAN, with Bader's analysis of the density", "program": "our DFT code", "known_error": "In our tests on ten compounds of lanthanides with 4f in the core, our DFT code's charge on the lanthanide was 0.03 to 0.08 e higher than VASP's, and no other element's differed by more."}, "notes": ["A Bader charge is not an oxidation state: in a salt it's usually smaller, and in an alloy it also counts how the atoms share the space.", "Our own script averages the atoms' charges, and gives any maximum of the density on a bond between two like atoms of a non-metal or metalloid to those atoms.", "Electrons between the atoms, as in an electride, count as an atom's unless the density has a maximum there.", "The remaining notes are on the crystal's structure and ground state.", "Nd and Sm are calculated as trivalent, with their 4f electrons held in the core, so those moments and levels are left out. Their PAW files are pslibrary's, regenerated with an added f projector that was set by agreement with VASP.", "r²SCAN leaves the 4f electron of trivalent Ce at the Fermi level, which can make an insulator a metal. A partly filled 4f shell has several states in r²SCAN, and a calculation can end in one that is up to 0.1 eV per atom above the lowest.", "r²SCAN can give a metal moments that are too large, or that the real one lacks, and can choose the wrong order."], "caution": "The crystal's structure or ground state is in some doubt; see the notes after the results.", "structure": {"cell": {"a": 7.217, "c": 17.693}, "sites": [["Ce", "9d", 0.5, 0, 0.5], ["Nd", "3a", 0, 0, 0], ["Nd", "9e", 0.5, 0, 0], ["Sm", "3b", 0, 0, 0.5], ["N", "6c", 0, 0, 0.2467], ["N", "18h", 0.1651, 0.8349, 0.0866]], "relaxed_in": "r²SCAN", "starting_structure": "a calculated one from the Alexandria database"}, "values": {"mean_charges_e": {"Ce": 1.85, "Nd": 1.77, "Sm": 1.82, "N": -1.8}, "mean_basin_volumes_Å3": {"Ce": 17.8, "Nd": 17.9, "Sm": 16.5, "N": 15.6}}, "ground_state": {"method": "r²SCAN", "program": "our DFT code", "energy_above_hull_meV_per_atom": 1, "magnetic_order_without_the_4f_moments_of_Nd_and_Sm": "antiferromagnetic", "kind_of_order_is_decided_in_this_method": false}, "notes_on_the_results": {"notes": ["The remaining notes are on the crystal's structure and ground state.", "The magnetic order is undecided, since the lowest states are too close to rank with confidence."]}, "run_times": {"this_property": ["Our DFT code, r²SCAN single point with Bader charges (32 atoms, 512 k-points, spin-polarised): 86 s on 16 vCPUs (AMD EPYC)."]}}